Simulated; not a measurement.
{"formula": "YCo4Sn12", "space_group": "Im-3", "property": "Bader charges", "method": {"name": "r²SCAN, with Bader's analysis of the density", "program": "our DFT code", "known_error": "In our tests on over 100 crystals, our DFT code's and VASP's mean charges of an element differed by 0.01 e in the median, and by about 0.3 e at most, in perchlorates, where our DFT code's match a calculation with all the electrons."}, "notes": ["A Bader charge is not an oxidation state: in a salt it's usually smaller, and in an alloy it also counts how the atoms share the space.", "Our own script averages the atoms' charges, and gives any maximum of the density on a bond between two like atoms of a non-metal or metalloid to those atoms.", "Electrons between the atoms, as in an electride, count as an atom's unless the density has a maximum there.", "The values leave out spin–orbit coupling.", "The remaining notes are on the crystal's structure and ground state.", "r²SCAN puts the magnetic metals Cr, Fe and Co too low in energy beside many of their compounds, so one that has been made can seem unstable, most of all where that element is among its competing phases. r²SCAN puts grey tin, the reference for Sn, about 0.1 eV per atom too far below white tin, the metal (against the real difference in Mehl et al., arXiv:2010.07168). So a metal's formation energy can be about 0.1 eV too high for each Sn atom, as our fit to measured intermetallics also finds, with a wide scatter. That changes its energy above the hull only where elemental Sn is a competing phase.", "r²SCAN can give a metal moments that are too large, or that the real one lacks, and can choose the wrong order."], "caution": "The crystal's structure or ground state is in some doubt; see the notes after the results.", "values": {"mean_charges_e": {"Y": 1.58, "Co": -0.55, "Sn": 0.05}, "mean_basin_volumes_Å3": {"Y": 18.3, "Co": 15.2, "Sn": 25.5}}, "structure": {"cell": {"a": 9.161}, "sites": [["Y", "2a", 0, 0, 0], ["Co", "8c", 0.25, 0.25, 0.25], ["Sn", "24g", 0, 0.1693, 0.331]], "relaxed_in": "r²SCAN", "starting_structure": "a calculated one from the Alexandria database"}, "ground_state": {"method": "r²SCAN", "program": "our DFT code", "energy_above_hull_meV_per_atom": 140, "magnetic_order": "antiferromagnetic", "kind_of_order_is_decided_in_this_method": false}, "notes_on_the_results": {"notes": ["The remaining notes are on the crystal's structure and ground state.", "The magnetic order is undecided, since the lowest states are too close to rank with confidence."]}, "run_times": {"this_property": ["Our DFT code, r²SCAN single point with Bader charges (34 atoms, 128 k-points, spin-polarised): 4.7 min on 16 vCPUs (Intel Xeon)."]}}